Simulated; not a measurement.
{"formula": "InSbTe3", "space_group": "R3m", "property": "Seebeck coefficient against doping and temperature", "of": {"carriers": "holes"}, "method": {"name": "Boltzmann equation at a constant relaxation time, on r²SCAN's bands with spin–orbit coupling and without rVV10", "program": "The DFT code and BoltzTraP2 26.3.1", "known_error": "In our tests on six undoped semimetals at 300 K, it had the wrong sign in four, and missed the measured coefficients by 9 to 177 μV/K. In later tests with the DFT code on ScAs and WSi₂, whose bands overlap by over 1 eV, it had the right signs, and missed their small coefficients by up to 7 μV/K. In our tests on 18 doped crystals with gaps under 1 eV in r²SCAN, it missed 76 measured coefficients by 24 μV/K in the median, and nine in ten by under 100. Our checks add no k-points between the lines that a note describes, so a value can occasionally be off by several times what they show, above all where many bands cross near an edge, as in a supercell."}, "notes": ["Each mass is that of one parabolic band with as many holes and the same conductivity or Seebeck coefficient. Those are of the holes alone, and count the undoped crystal's own among them.", "The values without an axis are for grains of all orientations side by side.", "While one sign of carrier conducts, the coefficient depends on how the relaxation time changes with energy, and not on its length. The second set of values has scattering in proportion to the density of states, which in doped crystals missed measurements by more, nearly always falling short, and sometimes had the wrong sign. Among undoped semimetals it had the measured sign in CoSi, NbP, NbAs, TaAs and ScAs, but on r²SCAN's bands not in Fe₂VAl.", "Doping only moves the Fermi level in the static crystal's bands, which is crude at 10²¹ per cm³. Phonon drag and polarons are left out, and whether the crystal can be so doped or so heated isn't calculated.", "The remaining notes are on the crystal's structure and ground state.", "Without spin–orbit coupling, a narrow gap in r²SCAN+rVV10 of a compound of Sb, Te, Hg or Tl can be too wide as well as too narrow.", "With spin–orbit coupling a gap in r²SCAN+rVV10 is usually too narrow, so it needn't be nearer the real one than the gap without."], "caution": "Some of these results are doubtful; see the notes after them.", "structure": {"cell": {"a": 4.277, "c": 30.417}, "sites": [["In", "3a", 0, 0, 0], ["Sb", "3a", 0, 0, 0.205], ["Te", "3a", 0, 0, 0.3826], ["Te", "3a", 0, 0, 0.604], ["Te", "3a", 0, 0, 0.8165]], "relaxed_in": "r²SCAN+rVV10", "starting_structure": "a calculated one, made by putting other elements into a structure from the Materials Project or the Crystallography Open Database and relaxing it with the learned potential PET-OMat"}, "values": {"net_doping_per_cm3": [1e+18, 1e+19, 1e+20, 1e+21], "seebeck_coefficient_microvolt_per_K": {"300 K": [-69, -14, 60, 36], "600 K": [-82, -61, 94, 73], "900 K": [-69, -59, 40, 103]}, "seebeck_coefficient_with_scattering_by_density_of_states_microvolt_per_K": {"300 K": [37, 54, 5, 14], "600 K": [27, 31, 23, 17], "900 K": [12, 13, 19, 17]}, "seebeck_coefficient_by_axis_microvolt_per_K": {"a": {"300 K": [-52, 3, 63, 36], "600 K": [-60, -38, 105, 69], "900 K": [-44, -34, 62, 97]}, "c": {"300 K": [-103, -51, 53, 38], "600 K": [-129, -111, 59, 87], "900 K": [-124, -116, -20, 125]}}, "conductivity_over_relaxation_time_1e18_per_ohm_m_s": {"300 K": [2.6, 2.5, 7.7, 53], "600 K": [6.4, 6.2, 8.2, 51], "900 K": [12, 12, 12, 49]}, "conductivity_over_relaxation_time_by_axis_1e18_per_ohm_m_s": {"a": {"300 K": [2.6, 2.6, 8.6, 64], "600 K": [6.6, 6.4, 9.2, 61], "900 K": [13, 12, 13, 57]}, "c": {"300 K": [2.6, 2.4, 5.8, 30], "600 K": [6.1, 5.8, 6.2, 32], "900 K": [11, 11, 9.8, 33]}}, "undoped_seebeck_coefficient_microvolt_per_K": {"300 K": -74, "600 K": -84, "900 K": -70}, "undoped_seebeck_coefficient_with_scattering_by_density_of_states_microvolt_per_K": {"300 K": 35, "600 K": 27, "900 K": 12}, "undoped_seebeck_coefficient_by_axis_microvolt_per_K": {"a": {"300 K": -57, "600 K": -63, "900 K": -45}, "c": {"300 K": -108, "600 K": -130, "900 K": -125}}, "undoped_conductivity_over_relaxation_time_1e18_per_ohm_m_s": {"300 K": 2.6, "600 K": 6.4, "900 K": 12}, "undoped_conductivity_over_relaxation_time_by_axis_1e18_per_ohm_m_s": {"a": {"300 K": 2.6, "600 K": 6.6, "900 K": 13}, "c": {"300 K": 2.6, "600 K": 6.2, "900 K": 11}}, "undoped_carriers_of_each_sign_per_cm3": {"300 K": 1.2e+19, "600 K": 3.5e+19, "900 K": 7.8e+19}, "fermi_level_below_the_valence_band_top_eV": {"300 K": [0.02, 0.03, 0.16, 0.42], "600 K": [0.04, 0.05, 0.14, 0.4], "900 K": [0.06, 0.06, 0.12, 0.38]}, "conductivity_mass_in_electron_masses": {"300 K": [0.28, 0.29, 0.37, 0.53], "600 K": [0.35, 0.35, 0.39, 0.55], "900 K": [0.42, 0.42, 0.44, 0.58]}, "seebeck_mass_in_electron_masses": {"300 K": [0.39, 0.38, 0.45, 1.2], "600 K": [0.47, 0.48, 0.61, 1.3], "900 K": [0.71, 0.72, 0.8, 1.3]}, "highest_power_factor_over_relaxation_time_1e10_W_per_m_K2_s": {"300 K": 8.8, "600 K": 28, "900 K": 52}, "doping_at_that_power_factor_per_cm3": {"300 K": 5e+20, "600 K": 7e+20, "900 K": 1e+21}, "seebeck_coefficient_at_that_power_factor_microvolt_per_K": {"300 K": 54, "600 K": 87, "900 K": 103}, "with_a_coefficient_of_at_least_100_microvolt_per_K": {"highest_power_factor_over_relaxation_time_1e10_W_per_m_K2_s": {"600 K": 27}, "doping_at_that_power_factor_per_cm3": {"600 K": 4e+20}, "seebeck_coefficient_at_that_power_factor_microvolt_per_K": {"600 K": 101}}, "overlap_of_these_bands_eV": 0.01}, "ground_state": {"method": "r²SCAN+rVV10", "program": "dft", "energy_above_hull_meV_per_atom": 15, "magnetic_order": "none"}, "notes_on_the_results": {"notes": ["The undoped crystal's own electrons and holes change the coefficient by 10 μV/K or more up to 10¹⁹ per cm³ at 300 K, up to 10²⁰ at 600 K and up to 10²⁰ at 900 K, and the second set's often at heavier doping and lower temperature too. Those values, of which some even have their sign reversed, hang on the overlap, and on giving electrons and holes the same relaxation time. r²SCAN can close a real gap. HSE06 gives these bands a gap of 0.12 eV.", "The bands have an overlap of 0.01 eV, against a gap of 0.13 eV without spin–orbit coupling. A narrow gap or an overlap can change much with the method, and these results with it.", "Within 0.3 eV of their top, the valence bands have maxima at a point near k = (0.01, 0.05, 1.46) (one valley, with one spin) and at a point near k = (0, 0.06, 1.44) (one valley, with one spin, 0.23 eV lower). Here k is in the reciprocal axes of the conventional cell. Valleys with a barrier of under 15 meV between them count as one. Where the coupling parts the spins, a valley that is named for a point may lie beside it. Where two bands cross, the interpolation can make the crossing look like a valley.", "The sums count the calculated bands' states within 1.2 eV of the band edges, with BoltzTraP2's limit on the Fermi function's argument (fd._FD_XMAX) set to 60. For the second set, our script finds the mean squared velocity at each energy in bins of 0.005 meV, on up to eight randomly shifted k-meshes.", "BoltzTraP2 interpolated the bands from 2,797 k-points that symmetry leaves distinct, and misses further points near the edges by about 1 meV. The crystal's lattice planes lie up to 10.1 Å apart, so each k-point near a band edge was put on a line of 16 across the zone, at right angles to those planes. As a check, the sums were repeated with lines of half as many, and with a Fourier series that is smoother from one line to the next, and on a coarser mesh of the interpolated bands, each time with other random shifts. That changes the given tables of Seebeck coefficients and conductivities by 1% or less, with a coefficient's size taken as at least 86 μV/K and at most 500.", "The undoped values hang on the overlap, and the coefficient above all on the assumption that electrons and holes have the same relaxation time. At 300, 600 and 900 K the two sets disagree even in its sign, so the bands alone don't settle it.", "The highest power factor is sought among the dopings of 10¹⁷ to 10²¹ per cm³ that give the coefficient the carriers' own sign, and leave the Fermi level within 0.5 eV of the overlap. At 900 K it is still rising at one of those limits. At 300 and 600 K its coefficient is under 100 μV/K in size, so the carriers' own conduction of heat would leave a poor thermoelectric."]}, "run_times": {"this_property": ["r²SCAN single point, 2 runs (5 atoms): 8 s (64 k-points) and 12 s (338 k-points) on 4 vCPUs.", "r²SCAN single point with band energies, 4 runs (5 atoms, 169 k-points): from 8 s (bands at 6 k-points) to 18 s (bands at 89 k-points) on 4 vCPUs (AMD EPYC), summing to 50 s.", "r²SCAN+SOC single point with band energies, 4 runs (5 atoms, 121 k-points): from 11 s (bands at 49 k-points) to 38 s (bands at 234 k-points) on 16 vCPUs (AMD EPYC), summing to 98 s.", "r²SCAN+SOC single point with band energies, 10 runs (5 atoms, 121 k-points): from 1.7 min to 4.9 min (both of those: bands at 226 k-points) on 4 vCPUs (Intel Xeon), summing to 30 min.", "BoltzTraP2, band interpolation and Boltzmann transport, 2 runs (5 atoms, 10 bands, 2,797 irreducible k-points): 3.0 to 3.1 min each on 16 vCPUs.", "BoltzTraP2, band interpolation and Boltzmann transport, 2 runs (5 atoms, 10 bands): 72 s (1,577 irreducible k-points) and 72 s (2,797 irreducible k-points) on 4 vCPUs (AMD EPYC).", "BoltzTraP2, band interpolation and search for valleys (5 atoms, 10 bands, 547 irreducible k-points): 26 s on 4 vCPUs (AMD EPYC).", "Together these used 4.3 vCPU-hours."]}}